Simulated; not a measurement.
{"fragment": "Ti(CH3)Cl", "formula": "TiCH3Cl", "face": "Ti₅Si₃(0001)", "about": "Part of a network of reactions for the thermal atomic layer deposition of Ti5Si3 on itself. The slab was cut from the crystal at rev-vdW-DF2's lattice (a = 7.444, c = 5.105 Å), and is 7.7 Å thick, with its lowest 53% of atoms held and Si and Ti outermost. In rev-vdW-DF2 it had the lowest surface energy of 13 endings of 3 low-index faces that aren't polar, each in its smallest cell, at chemical potentials midway between those of the film's equilibria with its two neighbouring solids. It's a magnet in rev-vdW-DF2, with up to 0.3 μB on an atom, and the learned potentials that proposed its structures take no spin. In rev-vdW-DF2's tests of this slab with Cl, CO and an adatom, a finer k-mesh than the energies' moved an energy of adsorption by up to 0.005 eV (0.2%), and more held layers by 0.08 eV (3.8%), where the percentages are of those energies' mean size. The moments lie in the slab's held underside, and the calculated crystal has none. They vary by a few μB a cell with the method and the k-mesh, at little cost in energy. r²SCAN+rVV10 would make the clean slab a stronger magnet, and 10 meV an atom lower than without spin, but that state isn't used.", "method": "Plane-wave PAW DFT. rev-vdW-DF2 made the structures and vibrations, from starts that learned potentials proposed, and r²SCAN+rVV10, optB88-vdW and RPBE are single points on those structures. optB88-vdW is close kin to rev-vdW-DF2, so their agreement shows little, and RPBE has no dispersion, so it binds large fragments too weakly. A star marks what is adsorbed. Each fragment is alone in its cell on a clean face, where a film that grows is crowded and rough. Energies are electronic, with no zero-point energy unless they say so. The slab is Ti54Si36, with its lowest 48 atoms held, in a cell of 1.44 nm² by 25 Å, with a dipole correction. Its k-mesh is 2×2 shifted for structures and 3×3 shifted for energies, which are extrapolated from a Gaussian smearing of 0.2 eV. Each energy had a search for lower electronic states. rev-vdW-DF2's also tested for a magnet, and the other methods have spin only where it found one. Free molecules and solids were relaxed in rev-vdW-DF2 too, in cells and meshes of their own, and each method has one cutoff for them and the slab. Atoms count as bonded within 1.22 times the sum of their covalent radii plus 0.1 Å, and hollows of different stacking aren't told apart. Wavenumbers are with the slab held still, so by the reduced mass the stretch of a bond to one of its atoms is too low, by up to about half where that atom is much the lighter.", "search": "The learned potential PET-MAD relaxed 112 starts, which were made by docking it at random sites. It then tried 64 changes to the lowest. Another learned potential relaxed 144 more starts. DFT relaxed 2 of the proposed structures.", "known_errors": ["Against 9 binding energies of H, O and small molecules on Ru, Rh and Ir, derived from measurements, the mean absolute error was 0.33 eV (29% of the mean size) in rev-vdW-DF2, 0.49 (43%) in r²SCAN+rVV10, 0.33 (29%) in optB88-vdW and 0.29 (25%) in RPBE. In rev-vdW-DF2, all of them were too strong. RPBE's error is mostly that of NH₃ and two alkanes, which it binds too weakly or not at all. In rev-vdW-DF2, 7 differences between them of over 0.2 eV (0.61 on average) were 25% off, and 100% had the right sign. So rev-vdW-DF2 missed our pass mark (0.2 eV and 25%, with differences under 50% off and 85% right in sign). Trends between faces are barely tested. No measured case had a halogen, a precursor or a large ligand, or was on Mo or a compound.", "In all 26 whole reactions that were checked against tabulated enthalpies (of metal halides, carbonyls and RuO₄), all four methods put the way from the gaseous precursor to the film too far uphill, by a mean 1.6 to 1.9 eV a molecule (47% to 57% of the mean size). Their spread doesn't show this error, and how it's shared among the steps is unknown.", "A random 75 early fragments were searched again, about three times as hard and from another seed. In rev-vdW-DF2 that found a state over 0.1 eV lower (3% of a mean formation energy) in 6 of them, by at most 0.8 eV. The larger ones among them had had about 50 to 65 starts on PET-MAD, where later ones have 112."], "first_starts_that_became_something_else_on_PET-MAD": {"Ti(CH3)* + Cl*": 8, "TiCl* + CH3*": 1}, "formation_energy_eV": {"reaction": "Ti(solid) + CH4(g) + HCl(g) → Ti(CH3)Cl* + H2(g)", "rev-vdW-DF2": -2.6, "r²SCAN+rVV10": -2.77, "optB88-vdW": -2.62, "RPBE": -1.76, "range": "1.01 eV, 41% of their mean size (0.17 eV without RPBE)", "signs": "agree"}, "in_rev-vdW-DF2": {"bonded": "Ti to 3 Si and 3 Ti; C to 1 Ti; Cl to 1 Ti", "bonds_to_the_slab_Å": {"Ti1–Si(s)": [2.57, 2.72, 2.83], "Ti1–Ti(s)": [2.61, 2.92, 3.09], "C2–Ti(s)": [2.37], "Cl6–Ti(s)": [2.5]}, "own_bonds_Å": {"Ti1–C2": 2.18, "C2–H3": 1.11, "C2–H4": 1.12, "C2–H5": 1.11, "Ti1–Cl6": 2.41}, "bader_charge_e": 0.03, "bader_charges_e": {"Ti1": 1.25, "C2": -0.57, "H3": 0.01, "H4": 0.0, "H5": 0.01, "Cl6": -0.68}, "work_function_eV": {"clean": 4.54, "with_it": 4.36}, "d_band_centre_of_the_bonded_atoms_when_clean_eV": 1.04, "moment_of_the_cell_μB": {"clean": 2.07, "with_it": 2.23}, "largest_move_of_a_slab_atom_Å": 0.21, "wavenumbers_cm-1": "79 111 119 138 167 170 218 252 302 377 540 560 1170 1327 1373 2790 2880 2928", "structure_Å": "Ti1 0.00 0.00 1.33; C2 -1.71 0.97 2.26; H3 -2.06 0.06 2.80; H4 -2.63 1.59 2.15; H5 -1.05 1.55 2.93; Cl6 2.06 0.59 2.42; Ti(s) 0.01 -0.22 -1.27; Ti(s) -2.08 1.55 -0.01; Ti(s) 2.69 0.73 0.01; Si(s) -2.09 -1.11 0.00; Si(s) 0.39 2.07 -0.14; Si(s) 1.79 -1.69 -0.07"}, "doubts": ["Some of these results are doubtful; see the notes after them."], "notes_on_the_results": {"doubts": ["It has no spin in r²SCAN+rVV10, which would make the slab a stronger magnet. Its energy includes rev-vdW-DF2's change with spin less the clean slab's, of -0.04 eV.", "It had the program's warning on its electronic state: unconfirmed state."]}, "run_times": ["a search for a fragment's poses with the learned potential PET-MAD (96 atoms): 611 s on 16 vCPUs (AMD EPYC).", "relaxations with a learned potential, and not DFT (96 atoms): 33 s on one shared H100.", "rev-vdW-DF2 relaxation of a slab, 3 runs (90 to 96 atoms): 360 to 1,044 s each on 16 vCPUs (AMD EPYC, Intel Xeon).", "rev-vdW-DF2 single point on a slab, with a search for lower electronic states, 5 runs (90 to 96 atoms): 38 to 9,352 s each on 16 vCPUs (AMD EPYC, Intel Xeon).", "r²SCAN+rVV10 single point on a slab, with a search for lower electronic states, 2 runs (90 to 96 atoms): 334 to 434 s each on 16 vCPUs (Intel Xeon).", "optB88-vdW single point on a slab, with a search for lower electronic states, 2 runs (90 to 96 atoms): 889 to 1,578 s each on 16 vCPUs (AMD EPYC).", "RPBE single point on a slab, with a search for lower electronic states, 2 runs (90 to 96 atoms): 809 to 1,175 s each on 16 vCPUs (AMD EPYC).", "rev-vdW-DF2 force constants of an adsorbate by finite differences in the DFT code (96 atoms): 2,556 s on 16 vCPUs (Intel Xeon)."]}